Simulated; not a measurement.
{"formula": "LaNi2SnGe", "space_group": "P4/nmm", "property": "plasma frequency and Fermi velocity", "method": {"name": "r²SCAN", "program": "The DFT code and BoltzTraP2 26.3.1", "known_error": "In our tests on 28 metals, its plasma frequencies missed the measured ones by 13% in the median and were mostly too high, most of all in the magnets Fe and FeSn, at 1.7 and 2.6 times the measured."}, "notes": ["BoltzTraP2 interpolated the bands from 680 irreducible k-points. The sums over the Fermi surface are at 300 K, without spin–orbit coupling. The plasma frequency is Drude's, unscreened. All electrons are taken to have one mean free path λ, which isn't calculated. Correlations that make electrons heavier are left out."], "structure": {"origin_choice": 2, "cell": {"a": 4.297, "c": 10.053}, "sites": [["La", "2c", 0.25, 0.25, 0.2291], ["Ni", "2a", 0.75, 0.25, 0], ["Ni", "2c", 0.25, 0.25, 0.6469], ["Sn", "2b", 0.75, 0.25, 0.5], ["Ge", "2c", 0.25, 0.25, 0.8844]], "relaxed_in": "r²SCAN", "starting_structure": "a calculated one from the Open Quantum Materials Database"}, "values": {"plasma_frequency_eV": 4.18, "rms_fermi_velocity_1e5_m_per_s": 4.46, "resistivity_times_mean_free_path_1e-16_ohm_m2": 13.2, "lowest_plasma_frequency_eV": 3.29, "highest_plasma_frequency_eV": 4.56, "resistivity_times_mean_free_path_along_best_axis_1e-16_ohm_m2": 11.1, "resistivity_times_mean_free_path_along_worst_axis_1e-16_ohm_m2": 21.5}, "ground_state": {"method": "r²SCAN", "program": "dft", "energy_above_hull_meV_per_atom": 0, "magnetic_order": "none"}, "notes_on_the_results": {"notes": ["The plasma frequency is 4.56 eV in the ab plane and 3.29 along c, with a root mean square of 4.18. On their own k-mesh, these sums have 0.63 states per eV and atom at the Fermi level.", "The resistivity times λ is 11.1 × 10⁻¹⁶ Ω m² in the ab plane and 21.5 along c, with a harmonic mean of 13.2."]}, "run_times": {"this_property": ["r²SCAN single point with band energies (10 atoms, 256 k-points, bands at 50 k-points): 20 s on 4 vCPUs (AMD EPYC).", "r²SCAN single point with band energies, 6 runs (10 atoms, 256 k-points): from 10 s (bands at 126 k-points) to 24 s (bands at 320 k-points) on 16 vCPUs (AMD EPYC), summing to 1.9 min.", "BoltzTraP2, band interpolation and Boltzmann transport, 4 runs (10 atoms, 7 bands): from 5 s (50 irreducible k-points) to 9 s (680 irreducible k-points) on 4 vCPUs (AMD EPYC), summing to 25 s.", "Together these used 33 vCPU-minutes."]}}